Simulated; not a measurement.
{"formula": "FeCoSi2", "space_group": "P2_1", "property": "magnetocrystalline anisotropy and orbital moments", "method": {"name": "r²SCAN with spin–orbit coupling, in the projected form, by second variation, summed by tetrahedra, without the spins' canting", "program": "dft", "known_error": "On 20 ferromagnetic metals in our tests, given their measured structures and orders, it had the measured easy direction for 16 and the anisotropy constant within a factor of two for 10, but another order can reverse its sign. r²SCAN has no unique form for spins that can tilt. On 60 random magnets with small cells, in the DFT code but with smearing, older PAW data and coarser k-meshes, the spin–orbit part in its multicollinear form, which we trust less, differed from the projected form's by a median of 21%, and had the other sign for 6."}, "notes": ["The anisotropy field is 2K/M, the magnetic hardness is √(K/μ₀M²), and the bound on the energy product is for a coercivity as large as that field.", "The anisotropy is for 0 K, and includes the dipolar energy. We haven't tested the orbital moments against measurements.", "An element's sites are numbered as they come in the structure.", "The remaining notes are on the crystal's structure and ground state.", "r²SCAN can give a metal moments that are too large, or that the real one lacks, and can choose the wrong order."], "caution": "Some of these results are doubtful; see the notes after them.", "values": {"anisotropy_constant_MJ_per_m3": 0.09, "anisotropy_energy_meV_per_magnetic_atom": 0.012, "easy_axis": "[−0.81 0 1]", "hard_axis": "b", "direction_is_clear_of_the_k_point_error": true, "anisotropy_field_T": 0.79, "magnetic_hardness_parameter": 1.18, "bound_on_the_energy_product_kJ_per_m3": 16, "spin_magnetisation_T": 0.28, "orbital_moments_μB": {"spins along [−0.81 0 1]": {"Fe": 0.012, "Co": 0.006}, "spins along [1 0 0.81]": {"Fe": 0.005, "Co": 0.011}}}, "structure": {"cell": {"a": 4.407, "b": 4.405, "c": 4.409, "beta": 90.22}, "sites": [["Fe", "2a", 0.1415, 0, 0.3872], ["Co", "2a", 0.3626, 0.2793, 0.8924], ["Si", "2a", 0.1563, 0.7995, 0.9045], ["Si", "2a", 0.3416, 0.4836, 0.4113]], "relaxed_in": "r²SCAN", "starting_structure": "a calculated one from the Materials Project"}, "ground_state": {"method": "r²SCAN", "program": "dft", "energy_above_hull_meV_per_atom": 0, "magnetic_order": "ferromagnetic"}, "notes_on_the_results": {"notes": ["Spin–orbit coupling is added to the collinear state by second variation. In r²SCAN the spin moments within atomic spheres are Fe 0.73, Co 0.51, Si1 −0.04, Si2 −0.04 μB. The magnetic atoms are taken to be those of Fe and Co.", "The easiest direction is [−0.81 0 1]. Spins along [1 0 0.81] cost 0.0120 meV per magnetic atom more, and along b, the hardest, 0.0219. The barrier between the first two is K = 0.090 MJ/m³, to within about 0.035 from the k-points and how they are summed.", "In meV per magnetic atom, the energy along [1 0 0.81] less that along [−0.81 0 1] is made of +0.0066 from spin–orbit coupling in second variation with smearing, +0.0052 from removing the smearing and +0.0002 from the dipolar fields between the atoms (without a sample's shape). Half the change in each element's spin–orbit energy is Fe +0.0264, Co −0.0197, Si −0.0001. That splits what two elements cause together equally between them, and would add up to the first part if second order were exact. The shares leave out what removing the smearing adds, so they are at best a rough guide to which element causes the anisotropy.", "Orbital moments are means over a site's atoms, projected on orthogonalised (Löwdin) atomic orbitals, in second variation, and positive where parallel to the atom's spin.", "The elements' parts nearly cancel, so second variation may be far off a self-consistent result.", "The dipolar part is summed over the spin density of the run without spin–orbit coupling. It leaves out each atom's field on itself, taking an atom to be all the points that lie nearest to it. With touching spheres as the atoms, it would be +0.0001 meV per magnetic atom, in place of +0.0002.", "In its projected form, r²SCAN sees the spin density only along the direction that is being tested, so a tilt of the spins away from that direction has no exchange field. Symmetry lets the spins cant when they lie along some of these directions. The projected form leaves out the energy of that canting, which can exceed the whole anisotropy, and reverse its sign.", "The finest k-mesh has 3,456 points. The directions' energies are summed on it by tetrahedra, which have no smearing but converge more slowly with the k-mesh. The density, the spin and orbital moments and the elements' shares have a Gaussian smearing of 0.1 eV. The PAW data and the cutoff, of 561 eV, are the defaults of the DFT code."]}, "run_times": {"this_property": ["r²SCAN single point (8 atoms, 432 k-points, spin-polarised): 71 s on 4 vCPUs (Intel Xeon).", "NumPy and SciPy, dipolar sum over the spin density: 5 s on 4 vCPUs (Intel Xeon).", "r²SCAN single point with force-theorem magnetic anisotropy, continued from the converged state (8 atoms, 432 k-points, 3,456-point k-mesh for the non-self-consistent bands, spin-polarised): 11 min on 4 vCPUs (Intel Xeon).", "Together these used 48 vCPU-minutes."]}}